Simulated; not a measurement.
{"formula": "AgPdGaO4", "space_group": "Imma", "property": "surface energy and band edges", "of": {"face": "(1 0 1)", "terminations": ["Ga, with Ag at 0.70 Å beneath it as cut", "Ag, with 3 O at 0.63 Å beneath it as cut"]}, "method": {"name": "r²SCAN on a slab", "program": "dft"}, "notes": ["The cut breaks 8.9 Ga–O (1.99 to 2.03 Å) and 6.0 Ag–O (2.22 Å) bonds per nm², for the two new faces together.", "The slab's two sides differ, so its energy and stress are their means, and any pair of numbers is in the order of the terminations.", "The slab is bare and stoichiometric. A learned potential (PET-OMat) chose its cut.", "The remaining notes are on the crystal's structure and ground state.", "r²SCAN puts Cu's and Ag's filled d levels too high, so such a compound's gap is typically 0.8 to 1.5 eV too narrow, and can close."], "caution": "Some of these results are doubtful; see the notes after them.", "structure": {"cell": {"a": 6.026, "b": 6.33, "c": 8.724}, "sites": [["Ag", "4e", 0, 0.25, 0.6406], ["Pd", "4a", 0, 0, 0], ["Ga", "4c", 0.25, 0.25, 0.25], ["O", "8h", 0, 0.0462, 0.2313], ["O", "8i", 0.2132, 0.25, 0.0183]], "relaxed_in": "r²SCAN", "starting_structure": "a calculated one from the Alexandria database", "slab": {"atoms": 70, "thickness_A": 24.8, "surface_cell": {"a": 6.17, "b": 6.17, "gamma": 118.3}}}, "values": {"mean_surface_energy_J_per_m2": null, "ionisation_energy_eV": null, "electron_affinity_eV": null}, "ground_state": {"method": "r²SCAN", "program": "dft", "energy_above_hull_meV_per_atom": 46, "magnetic_order": "none"}, "notes_on_the_results": {"notes": ["As cut, the slab has an electric field inside, from a polar cut or from charge that passes between its sides, and it wasn't relaxed. Another termination of this face needn't have one. Such a field tilts a slab's levels, and makes its energy depend on its thickness. So its figures are unreliable, and none is given as a value."], "on_the_method": {"known_error": "None applies, since it gives no value."}}, "run_times": {"this_property": ["The learned potential PET-OMat, first guess at the structure, which DFT may not use (14 atoms): 11 s on 4 vCPUs (Intel Xeon).", "The learned potential PET-OMat, screening and relaxations of candidate slabs, 3 runs (at most 128 atoms): from 2.4 min (1 face) to 11 min (12 faces) on 16 vCPUs, summing to 17 min.", "r²SCAN single point, 24 runs: from 14 s (28 atoms, 128 k-points) to 7.6 min (140 atoms, 49 k-points, cell with vacuum) on 16 vCPUs, summing to 46 min.", "r²SCAN single point, 3 runs (14 atoms): from 15 s (175 k-points) to 49 s (200 k-points) on 4 vCPUs, summing to 83 s.", "r²SCAN relaxation in a fixed cell, 8 runs (cell with vacuum): from 71 s (84 atoms, 9 k-points, 6 steps) to 7.6 min (140 atoms, 25 k-points, 5 steps) on 16 vCPUs (AMD EPYC), summing to 22 min.", "HSE06 single point with band energies (14 atoms, 108 k-points, bands at 6 k-points): 28 s on 16 vCPUs (AMD EPYC).", "r²SCAN single point with band energies, 2 runs (14 atoms, bands at 1 k-point): 17 s (108 k-points) and 18 s (5×5×5 k-mesh) on 4 vCPUs (Intel Xeon).", "r²SCAN single point with band energies, 2 runs (140 atoms, cell with vacuum): 5.8 min (16 k-points, bands at 16 k-points) and 5.8 min (54 k-points, bands at 14 k-points) on 16 vCPUs (AMD EPYC).", "HSE06 single point, 3 runs (84 atoms, cell with vacuum): from 2.6 min (4 k-points) to 11 min (8 k-points) on 16 vCPUs (AMD EPYC), summing to 24 min.", "Together these used 32 vCPU-hours.", "These runs were for 6 cuts of its faces together."]}}